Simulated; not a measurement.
{"formula": "BaCoCm2O5", "space_group": "Immm", "property": "effective masses", "method": {"name": "r²SCAN+U without spin–orbit coupling or phonons, as the bare bands' conductivity masses, averaged over each edge's carriers at 300 K", "program": "The DFT code and BoltzTraP2 26.3.1"}, "notes": ["A carrier's mass is the harmonic mean over directions.", "The distance to the next band is the least at one k-point, among the states within 0.1 eV of the edge.", "The masses are averaged over magnetic domains.", "The moments are held in their order, which a real crystal may have lost at 300 K. Another order, even of nearly the same energy, can halve or double a heavy mass.", "These masses can depend strongly on the U, and with the same U two codes differed by a quarter in one of our tests. Real carriers in such a crystal may hop as small polarons, which are left out.", "In reality an actinide's 5f bands are much changed by spin–orbit coupling and by correlation, which are left out, so the figures for any edge that is made of them are only a rough guide.", "The remaining notes are on the crystal's structure and ground state.", "Nearly all the compounds of Cm from which the hull is built are copies of like elements' compounds, so a missing competing phase is likelier than usual.", "In our tests on oxides, the gap in r²SCAN with a U missed measured ones by 0.5 eV on average, and was about as often too wide as too narrow.", "r²SCAN+U can choose the wrong magnetic order, or give one to a crystal that really has none."], "caution": "Some of these results are doubtful; see the notes after them.", "values": {"electron_mass_mₑ": 0.94, "electron_masses_by_direction_mₑ": {"along c": 0.69, "along b": 1.1, "along a": 1.2}, "electron_density_of_states_mass_mₑ": 0.93, "effective_density_of_conduction_states_at_300_K_per_cm3": 2.3e+19, "distance_to_the_next_conduction_band_of_its_spin_eV": 0.62, "hole_mass_mₑ": 6.7, "hole_masses_by_direction_mₑ": {"along a": 3.5, "along c": 8.4, "along b": 23}, "hole_density_of_states_mass_mₑ": 11, "effective_density_of_valence_states_at_300_K_per_cm3": 8.8e+20, "distance_to_the_next_valence_band_of_its_spin_eV": 0.08}, "structure": {"cell": {"a": 3.808, "b": 5.908, "c": 11.769}, "sites": [["Ba", "2a", 0, 0, 0], ["Co", "2c", 0.5, 0.5, 0], ["Cm", "4j", 0.5, 0, 0.2958], ["O", "2d", 0.5, 0, 0.5], ["O", "8l", 0, 0.2421, 0.3536]], "relaxed_in": "r²SCAN+U (U = 2.3 eV on Co)", "starting_structure": "a guess, made by putting other elements into another crystal's structure, with its cell estimated from like compounds, by learned potentials and a fit to DFT's volumes"}, "ground_state": {"method": "r²SCAN+U", "program": "dft", "energy_above_hull_meV_per_atom": 0, "magnetic_order": "antiferromagnetic"}, "notes_on_the_results": {"notes": ["The magnetic cell is twice as large as the crystal's primitive cell. That folds the bands, so the next band can be the same one, brought from another wavevector."], "on_the_method": {"known_error": "We have no test on magnets or on bands as narrow as its holes', whose masses depend strongly on the functional and the U, and whose real carriers often hop as small polarons."}}, "run_times": {"this_property": ["r²SCAN+U single point with band energies, 5 runs (18 atoms, 162 k-points, spin-polarised): from 42 s to 2.1 min (both of those: bands at 320 k-points) on 16 vCPUs, summing to 6.7 min.", "BoltzTraP2, band interpolation and Boltzmann transport (18 atoms, 14 bands, 443 irreducible k-points): 11 s on 4 vCPUs (AMD EPYC).", "Together these used 1.8 vCPU-hours."]}}